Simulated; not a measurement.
{"formula": "Na2Np2O7", "space_group": "C2/m", "property": "electric field gradients and quadrupole couplings", "method": {"name": "r²SCAN+U (U = 1 eV on Np)", "program": "dft", "known_error": "In our tests on 74 crystals, none a known magnet or with a U, 83 quadrupole couplings lay typically 10% from the measured ones, but small ones can be far off, and in four salts with nearly degenerate d orbitals Fe's Mössbauer splittings were mostly 1.6 to 3 times too large."}, "notes": ["The gradients are for atoms at rest. Vzz is the tensor's principal value of largest size. A coupling is the size of eQVzz/h, for the isotope's tabulated quadrupole moment Q (Stone, IAEA, INDC(NDS)-0833, 2021). A site's number counts its element's sites in the structure's order.", "Spin–orbit coupling is left out, which can move the gradients at and beside Np. In our tests it moved some heavy elements' by next to nothing, and Bi's in Bi₂Se₃ by over half.", "The gradients are those of the magnetic state, whose order, uneven filling of the orbitals or slight distortion can give a site a gradient or an asymmetry that the structure's symmetry forbids. Where it makes a site's atoms differ, the largest is given. An NQR line leaves out the hyperfine field of that order, which would split it.", "The remaining notes are on the crystal's structure and ground state.", "The ground state's moments on neptunium are the spins alone, without the orbital moments that spin–orbit coupling brings. The real moments on neptunium, and their order, may be quite different, or they may vanish.", "With spin–orbit coupling a gap in r²SCAN+U is usually too narrow, so it needn't be nearer the real one than the gap without.", "r²SCAN+U can choose the wrong magnetic order, or give one to a crystal that really has none."], "caution": "Some of these results are doubtful; see the notes after them.", "structure": {"cell": {"a": 12.628, "b": 7.764, "c": 6.874, "beta": 111.75}, "sites": [["Na", "2a", 0, 0, 0], ["Na", "2b", 0, 0.5, 0], ["Na", "4h", 0, 0.2483, 0.5], ["Np", "4e", 0.25, 0.25, 0], ["Np", "4i", 0.2588, 0, 0.5398], ["O", "4i", 0.1048, 0, 0.4483], ["O", "4i", 0.2891, 0, 0.9053], ["O", "4i", 0.4144, 0, 0.6318], ["O", "8j", 0.0949, 0.2106, 0.8891], ["O", "8j", 0.2433, 0.2971, 0.6809]], "relaxed_in": "r²SCAN+U (U = 1 eV on Np)", "starting_structure": "a guess, made by putting other elements into another crystal's structure, and relaxing or resizing it with learned potentials"}, "values": {"sites": {"Na1": {"Vzz_1e21_V_per_m2": 2.16, "asymmetry": 0.06, "Vzz_axis": "at 87° to its shortest bond (to O)", "isotope": "23Na", "quadrupole_coupling_size_MHz": 5.42, "highest_NQR_line_MHz": 2.71}, "Na2": {"Vzz_1e21_V_per_m2": 1.02, "asymmetry": 0.94, "Vzz_axis": "along b", "isotope": "23Na", "quadrupole_coupling_size_MHz": 2.55, "highest_NQR_line_MHz": 1.45}, "Na3": {"Vzz_1e21_V_per_m2": 0.44, "asymmetry": 0.1, "Vzz_axis": "at 56° to its shortest bond (to O)", "isotope": "23Na", "quadrupole_coupling_size_MHz": 1.11, "highest_NQR_line_MHz": 0.554}, "Np1": {"Vzz_1e21_V_per_m2": null}, "Np2": {"Vzz_1e21_V_per_m2": null}, "O1": {"Vzz_1e21_V_per_m2": 3.42, "asymmetry": 0.05, "isotope": "17O", "quadrupole_coupling_size_MHz": 2.12, "highest_NQR_line_MHz": 0.634}, "O2": {"Vzz_1e21_V_per_m2": -5.05, "asymmetry": 0.22, "isotope": "17O", "quadrupole_coupling_size_MHz": 3.13, "highest_NQR_line_MHz": 0.93}, "O3": {"Vzz_1e21_V_per_m2": 3.55, "asymmetry": 0.11, "isotope": "17O", "quadrupole_coupling_size_MHz": 2.2, "highest_NQR_line_MHz": 0.658}, "O4": {"Vzz_1e21_V_per_m2": 3.58, "asymmetry": 0.36, "isotope": "17O", "quadrupole_coupling_size_MHz": 2.22, "highest_NQR_line_MHz": 0.649}, "O5": {"Vzz_1e21_V_per_m2": -5.24, "asymmetry": 0.31, "isotope": "17O", "quadrupole_coupling_size_MHz": 3.24, "highest_NQR_line_MHz": 0.955}}}, "ground_state": {"method": "r²SCAN+U", "program": "dft", "energy_above_hull_meV_per_atom": 0, "magnetic_order": "ferrimagnetic"}, "notes_on_the_results": {"notes": ["In 10²¹ V/m², Vzz comes out as −91.3 (asymmetry 0.64) at Np1 and +78.5 (asymmetry 0.13) at Np2. That isn't given as a value, since the f shell may be partly filled, and this calculation can't be relied on for which of its orbitals are filled.", "Where the asymmetry is near 1, Vzz's sign and axis say little.", "The remaining notes are on the crystal's structure and ground state.", "Its opposed Np moments are equal, as in an antiferromagnet, and it counts as ferrimagnetic only because no symmetry relates their sites.", "The electrons with a U may settle in several states, and this is the lowest that a search found in this cell."]}, "run_times": {"this_property": ["r²SCAN+U single point with electric field gradients (22 atoms, 144 k-points, spin-polarised): 89 s on 16 vCPUs (Intel Xeon)."]}}